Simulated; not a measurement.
{"formula": "Ta2OsB2", "space_group": "P4/mnc", "property": "optical response and colour of a metal", "method": {"name": "r²SCAN", "program": "dft", "known_error": "In our tests on 21 metals, its reflectance near 633 nm missed the measured one by 4 percentage points in the median, but by 19 to 28 in copper, TiN and AuAl₂, and in an earlier test by 38 in VN."}, "notes": ["The spectrum is that of independent particles, without local fields or spin–orbit coupling. The free electrons' damping isn't calculated, but taken as 0.1 eV. The transitions between bands are smeared by 0.1 eV, and their lifetimes, which would smooth peaks and dips, are left out.", "A reflectance is a flat surface's at normal incidence, and the colour is that of its mirror reflection in daylight. They and ε are means over polarisations. The film is free-standing and has that mean ε, and the sunlight is AM1.5G. The sphere is far smaller than the wavelength, and a value for a range is a mean over photon energy.", "The lowest plasmon is taken as the first energy at which ε₁ rises through zero with an ε₂ under 2, or under 5 if that zero is sharp."], "values": {"unscreened_plasma_energy_of_free_electrons_eV": 3.24, "least_unscreened_plasma_energy_over_polarisations_eV": 3.18, "polarisation_of_plasmon_and_onset": "none, as they are those of the mean ε", "lowest_plasmon_eV": null, "interband_onset_eV": null, "reflectance_percent": {"450 nm": 47, "550 nm": 51, "633 nm": 50, "650 nm": 51}, "permittivity_at_633_nm": {"ε1": 6.9, "ε2": 20}, "interband_ε2": {"0.5 eV": 78, "0.75 eV": 51, "1 eV": 39, "1.25 eV": 28, "1.5 eV": 28, "2 eV": 20, "3 eV": 18, "5 eV": 14}, "colour_CIELAB": {"L*": 77, "a*": -2, "b*": 4, "C*": 4}, "sunlight_absorbed_by_an_opaque_piece_percent": 44, "daylight_through_a_10_nm_film_percent": 21, "width_of_hyperbolic_range_eV": 0.0, "absorption_of_a_small_sphere_in_water_um2_per_um3": {"400 to 700 nm": 11, "700 to 1350 nm": 4.8}, "mean_interband_ε2_from_800_to_2500_nm": 42}, "structure": {"cell": {"a": 5.878, "c": 6.865}, "sites": [["Ta", "8h", 0.1642, 0.3142, 0], ["Os", "4e", 0, 0, 0.2784], ["B", "8g", 0.1146, 0.6146, 0.25]], "relaxed_in": "r²SCAN", "starting_structure": "a calculated one from the Materials Project"}, "ground_state": {"method": "r²SCAN", "program": "dft", "energy_above_hull_meV_per_atom": 11, "magnetic_order": "none"}, "notes_on_the_results": {"notes": ["The free electrons' plasma energy is 3.24 eV (3.2 across c and 3.4 along c). The mean ε₁ first rises through zero at 1.18 eV, but with an ε₂ of 30 that is too damped to count as a plasmon. The mean ε has no plasmon up to 24 eV.", "The mean ε₂ of the transitions between bands is already over 1 at 0.3 eV, the lowest energy that is looked at, so no onset is given.", "At 633 nm, by axis, ε is 11 + 19i across c and −1.7 + 22i along c. Depending on the polarisation, it reflects 48% across c and 56% along c, a contrast of 9 points by the unrounded values.", "The absorption of a small sphere of it in water has no strong, clear peak between 0.5 and 5 eV, but rises to 34 μm² per μm³ by 5 eV. The sphere's plasmon needs ε₁ near −3.5 and a small ε₂.", "From 4.43 eV to 5.59 eV, ε₁ is negative for one polarisation and positive for another, and that is the widest of several such stretches. But to count as hyperbolic it has to be larger in size than ε₂ in both, and no such range is 0.05 eV wide. Within that stretch it comes nearest at 5.40 eV, where ε is −1.6 + 13i across c and 2.2 + 14i along c."]}, "run_times": {"this_property": ["r²SCAN single point with independent-particle optics (20 atoms, 256 k-points, 137 empty bands): 40 min on 4 vCPUs (AMD EPYC)."]}}